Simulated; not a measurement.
{"formula": "Mg4Pd2GeSi", "space_group": "P-6m2", "property": "optical response and colour of a metal", "method": {"name": "r²SCAN", "program": "dft", "known_error": "In our tests on 21 metals, its reflectance near 633 nm missed the measured one by 4 percentage points in the median, but by 19 to 28 in copper, TiN and AuAl₂, and in an earlier test by 38 in VN."}, "notes": ["The spectrum is that of independent particles, without local fields or spin–orbit coupling. The free electrons' damping isn't calculated, but taken as 0.1 eV. The transitions between bands are smeared by 0.1 eV, and their lifetimes, which would smooth peaks and dips, are left out.", "A reflectance is a flat surface's at normal incidence, and the colour is that of its mirror reflection in daylight. They and ε are means over polarisations. The film is free-standing and has that mean ε, and the sunlight is AM1.5G. The sphere is far smaller than the wavelength, and a value for a range is a mean over photon energy. The dip is the lowest clear local minimum from 390 to 750 nm, and its place is only rough.", "The lowest plasmon is taken as the first energy at which ε₁ rises through zero with an ε₂ under 2, or under 5 if that zero is sharp. The strongest peak of energy loss can lie far higher. Over 8 eV ε₁ often grazes zero, so the plasmon can be many eV wide, and another zero could have counted. Its energy hasn't been tested against measurement."], "structure": {"cell": {"a": 4.336, "c": 8.583}, "sites": [["Mg", "2g", 0, 0, 0.3366], ["Mg", "2h", "1/3", "2/3", 0.1664], ["Pd", "1a", 0, 0, 0], ["Pd", "1d", "1/3", "2/3", 0.5], ["Ge", "1e", "2/3", "1/3", 0], ["Si", "1f", "2/3", "1/3", 0.5]], "relaxed_in": "r²SCAN", "starting_structure": "a calculated one from the Open Quantum Materials Database"}, "values": {"unscreened_plasma_energy_of_free_electrons_eV": 4.75, "least_unscreened_plasma_energy_over_polarisations_eV": 2.69, "polarisation_of_plasmon_and_onset": "across c", "lowest_plasmon_eV": 14.71, "interband_onset_eV": null, "reflectance_percent": {"450 nm": 50, "550 nm": 55, "633 nm": 55, "650 nm": 55}, "permittivity_at_633_nm": {"ε1": 3.6, "ε2": 21}, "dip_in_reflectance": {"wavelength_nm": 420, "reflectance_percent": 47}, "interband_ε2": {"0.5 eV": 21, "0.75 eV": 16, "1 eV": 11, "1.25 eV": 13, "1.5 eV": 18, "2 eV": 21, "3 eV": 13, "5 eV": 6.0}, "colour_CIELAB": {"L*": 79, "a*": -2, "b*": 4, "C*": 5}, "sunlight_absorbed_by_an_opaque_piece_percent": 45, "daylight_through_a_10_nm_film_percent": 22, "width_of_hyperbolic_range_eV": 0.15, "absorption_of_a_small_sphere_in_water_um2_per_um3": {"400 to 700 nm": 15, "700 to 1350 nm": 5.1}, "mean_interband_ε2_from_800_to_2500_nm": 15}, "ground_state": {"method": "r²SCAN", "program": "dft", "energy_above_hull_meV_per_atom": 100, "magnetic_order": "none"}, "notes_on_the_results": {"notes": ["The free electrons' plasma energy is 4.75 eV (5.5 across c and 2.7 along c). The plasmon is given for light polarised across c, where the crystal conducts best. That polarisation's ε₁ first rises through zero at 1.31 eV, but with an ε₂ of 19 that is too damped to count as a plasmon. The lowest zero that is sharp, or has little loss, is the plasmon at 14.71 eV.", "Up to 8 eV, the mean ε₂ of the transitions between bands has a local peak of 21 at 1.9 eV. For light polarised across c, the ε₂ of the transitions between bands is already over 1 at 0.3 eV, the lowest energy that is looked at, so no onset is given. A clear window, in which it stays under 1 just above the plasmon, is looked for only where the plasmon lies under 5 eV.", "At 633 nm, by axis, ε is −2.9 + 22i across c and 16 + 20i along c. Depending on the polarisation, it reflects 58% across c and 49% along c, a contrast of 8 points by the unrounded values.", "The absorption of a small sphere of it in water has no strong, clear peak between 0.5 and 5 eV, but rises to 84 μm² per μm³ by 5 eV. The sphere's plasmon needs ε₁ near −3.5 and a small ε₂.", "From 0.79 eV to 0.94 eV the crystal is hyperbolic: ε₁ is negative for one polarisation and positive for another, and in both larger in size than ε₂. The loss matters least at 0.81 eV, where ε is −32 + 26i across c and 5.5 + 4.5i along c. Its lower end is set by the positive ε₁, and just beyond it ε is 4.4 + 4.7i along c. Its upper end is set by the negative ε₁, and just beyond it ε is −19 + 19i across c."]}, "run_times": {"this_property": ["r²SCAN single point with independent-particle optics (8 atoms, 500 k-points, 101 bands, k·p interpolation between the k-points): 67 s on 4 vCPUs (AMD EPYC)."]}}